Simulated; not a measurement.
{"formula": "Cs3NaMo2O8", "space_group": "P-3m1", "property": "spin–orbit splittings at the band edges", "method": {"name": "r²SCAN with spin–orbit coupling", "program": "dft", "known_error": "In our tests on 11 semiconductors with no atom heavier than tellurium, r²SCAN's split-off energies were typically 5% under the measured ones (in Carrier and Wei, arXiv:cond-mat/0403409), while its gaps are usually too narrow, and its spin splittings have had only one test against measurement (Sakano et al., arXiv:1205.3005)."}, "notes": ["The bands, and so the gap, were made self-consistent with spin–orbit coupling, with no atom moved.", "The crystal has an inversion, which with time reversal keeps every level twofold, so no band's spins are split.", "The remaining notes are on the crystal's structure and ground state.", "In a wide-gap oxide of Ti, V, Nb, Ta, Mo or W, the gap in r²SCAN is typically 0 to 15% below the measured edge of absorption, by our tests."], "structure": {"cell": {"a": 6.336, "c": 8.24}, "sites": [["Cs", "1a", 0, 0, 0], ["Cs", "2d", "1/3", "2/3", 0.3304], ["Na", "1b", 0, 0, 0.5], ["Mo", "2d", "1/3", "2/3", 0.7642], ["O", "2d", "1/3", "2/3", 0.977], ["O", "6i", 0.1815, 0.8185, 0.6889]], "relaxed_in": "r²SCAN", "starting_structure": "a calculated one from the Open Quantum Materials Database"}, "values": {"r²SCAN_gap_without_the_coupling_eV": 4.99, "r²SCAN_gap_with_the_coupling_eV": 4.99, "valence_top_at": "K", "conduction_bottom_at": "M", "valence_spin_splitting_meV": 0, "valence_spin_splitting_coefficient_α_eV_Å": 0, "conduction_spin_splitting_meV": 0, "conduction_spin_splitting_coefficient_α_eV_Å": 0}, "ground_state": {"method": "r²SCAN", "program": "dft", "energy_above_hull_meV_per_atom": 4, "magnetic_order": "none"}, "notes_on_the_results": {"notes": ["Without the coupling, neither edge is a threefold level that lies clear of the other bands, so no split-off energy is given."]}, "run_times": {"this_property": ["r²SCAN+SOC single point with band energies (14 atoms, 36 k-points, with a search for the band edges over many further k-points): 10 s on 16 vCPUs (AMD EPYC)."]}}